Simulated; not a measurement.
{"formula": "Ba4In2Te2S5", "space_group": "P4/mbm", "property": "Raman spectrum", "method": {"name": "harmonic modes at Γ, from force constants by displacements in r²SCAN+rVV10, and Born charges and Raman tensors by perturbation theory in r²SCAN, with Placzek's formula for a powder's areas at 532 nm and 300 K, off resonance", "program": "The DFT code, with our own scripts for the modes, their symmetries and their areas", "known_error": "In our tests on 40 insulators, half of 110 measured Raman lines were met within 1.4%, and nine in ten within 7%; the line of largest area was the one that is measured strongest in 8 of 10 crystals (whose spectra we took from memory), and no efficiency was set against a measured one."}, "notes": ["Strongest means of largest area. Widths aren't calculated, and a narrow line may stand taller.", "Only a few kinds of bond are examined in naming a mode's motion, so it may also stretch others.", "The values leave out spin–orbit coupling.", "The remaining notes are on the crystal's structure and ground state.", "The gap in r²SCAN+rVV10 is typically 20 to 30% too narrow, by our tests.", "With spin–orbit coupling a gap in r²SCAN+rVV10 is usually too narrow, so it needn't be nearer the real one than the gap without."], "caution": "Some of these results are doubtful; see the notes after them.", "structure": {"cell": {"a": 8.37, "c": 11.042}, "sites": [["Ba", "4e", 0, 0, 0.2815], ["Ba", "4g", 0.1576, 0.6576, 0], ["In", "4f", 0, 0.5, 0.3396], ["Te", "4h", 0.185, 0.685, 0.5], ["S", "2a", 0, 0, 0], ["S", "8k", 0.3433, 0.8433, 0.1952]], "relaxed_in": "r²SCAN+rVV10", "starting_structure": "a calculated one from the Materials Project"}, "values": {"lines_allowed_by_symmetry": 23, "strongest_line_cm-1": 164, "strongest_line_percent_of_area": 16, "strongest_line_efficiency_1e-9_per_cm_per_sr": 750, "total_efficiency_1e-9_per_cm_per_sr": 4700, "lines": [{"frequency_cm-1": 52, "symmetry": "Eg", "area_percent_of_strongest": 15, "kinetic_energy_and_motion": "Ba 49%, In 26%, Te 18%"}, {"frequency_cm-1": 55, "symmetry": "Eg", "area_percent_of_strongest": 81, "kinetic_energy_and_motion": "In 43%, Te 28%, Ba 23%"}, {"frequency_cm-1": 59, "symmetry": "B1g", "area_percent_of_strongest": 9, "kinetic_energy_and_motion": "Te 99%"}, {"frequency_cm-1": 65, "symmetry": "Eg", "area_percent_of_strongest": "<1", "kinetic_energy_and_motion": "Ba 92%"}, {"frequency_cm-1": 79, "symmetry": "Eg", "area_percent_of_strongest": 3, "kinetic_energy_and_motion": "Ba 70%, In 18%"}, {"frequency_cm-1": 79, "symmetry": "B1g", "area_percent_of_strongest": "<1", "kinetic_energy_and_motion": "Ba 100%"}, {"frequency_cm-1": 87, "symmetry": "B2g", "area_percent_of_strongest": 14, "kinetic_energy_and_motion": "In 42%, Te 36%"}, {"frequency_cm-1": 88, "symmetry": "A1g", "area_percent_of_strongest": 5, "kinetic_energy_and_motion": "Ba 96%"}, {"frequency_cm-1": 95, "symmetry": "A1g", "area_percent_of_strongest": 18, "kinetic_energy_and_motion": "Te 34%, Ba 32%, In 30%"}, {"frequency_cm-1": 108, "symmetry": "Eg", "area_percent_of_strongest": 3, "kinetic_energy_and_motion": "Ba 53%, In 25%, S 22%"}, {"frequency_cm-1": 109, "symmetry": "A1g", "area_percent_of_strongest": 83, "kinetic_energy_and_motion": "Ba 66%, Te 23%"}, {"frequency_cm-1": 125, "symmetry": "B2g", "area_percent_of_strongest": 3, "kinetic_energy_and_motion": "Ba 83%, Te 16%"}, {"frequency_cm-1": 127, "symmetry": "Eg", "area_percent_of_strongest": 18, "kinetic_energy_and_motion": "S 67%, In 23%; turns InS₂ groups"}, {"frequency_cm-1": 142, "symmetry": "Eg", "area_percent_of_strongest": 11, "kinetic_energy_and_motion": "In 44%, Te 33%, S 23%; turns InS₂ groups"}, {"frequency_cm-1": 145, "symmetry": "B1g", "area_percent_of_strongest": 21, "kinetic_energy_and_motion": "S 99%; turns InS₂ groups"}, {"frequency_cm-1": 154, "symmetry": "Eg", "area_percent_of_strongest": 91, "kinetic_energy_and_motion": "S 81%"}, {"frequency_cm-1": 164, "symmetry": "A1g", "area_percent_of_strongest": 100, "kinetic_energy_and_motion": "In 38%, Te 37%, S 25%; shifts InS₂ groups"}, {"frequency_cm-1": 167, "symmetry": "B2g", "area_percent_of_strongest": 29, "kinetic_energy_and_motion": "S 78%, Te 19%"}, {"frequency_cm-1": 177, "symmetry": "B2g", "area_percent_of_strongest": 14, "kinetic_energy_and_motion": "In 46%, Te 29%, S 20%; stretches In–Te"}, {"frequency_cm-1": 190, "symmetry": "A1g", "area_percent_of_strongest": 15, "kinetic_energy_and_motion": "S 78%; bends InS₂ groups"}, {"frequency_cm-1": 319, "symmetry": "Eg", "area_percent_of_strongest": 13, "kinetic_energy_and_motion": "S 86%; stretches In–S antisymmetrically"}, {"frequency_cm-1": 348, "symmetry": "B2g", "area_percent_of_strongest": "<1", "kinetic_energy_and_motion": "S 90%; stretches In–S symmetrically"}, {"frequency_cm-1": 357, "symmetry": "A1g", "area_percent_of_strongest": 76, "kinetic_energy_and_motion": "S 87%; stretches In–S symmetrically"}], "optical_modes_by_where_symmetry_allows_them": {"Raman": "6A1g + 3B1g + 5B2g + 9Eg", "infrared": "6A2u + 12Eu", "neither Raman nor infrared": "3A1u + 4A2g + 5B1u + B2u"}, "mean_electronic_permittivity": 5.83}, "ground_state": {"method": "r²SCAN+rVV10", "program": "dft", "energy_above_hull_meV_per_atom": 0, "magnetic_order": "none"}, "notes_on_the_results": {"notes": ["The line at 154 cm⁻¹ is 91% as strong as the strongest, so a small error could make them change places.", "In the vibration at 164 cm⁻¹, with the largest move of an atom taken as 0.1 Å, the first-order changes of length include +0.02 Å for In–S (2.45 Å long), −0.12 Å for In–Te (2.82 Å long) and −0.04 to +0.07 Å for Ba–S (3.08 to 3.40 Å long, and changing most at 3.40).", "For the three strongest lines, the sites with at least 15% of the kinetic energy are: In (38%), Te (37%) and S2 (25%) in the A1g line at 164 cm⁻¹; S2 (81%) in the Eg line at 154 cm⁻¹; Ba2 (57%) and Te (23%) in the A1g line at 109 cm⁻¹. An element's sites are numbered in the structure's order.", "With a least direct gap of only 2.43 eV in r²SCAN+rVV10, the Raman strengths are rough, and in our test a gap of 1.2 eV gave ZnO the wrong strongest line. They grow fast as a gap narrows, so any error in the gap shows in them, and a laser of 2.33 eV that is near the real gap, or above it, gives other strengths, by resonance.", "A separate calculation of its harmonic spectrum, by frozen waves, found no imaginary mode at its own wavevectors."]}, "run_times": {"this_property": ["r²SCAN+rVV10 finite-difference Γ-point phonons with their ground state (26 atoms, 36 k-points): 4.3 min on 16 vCPUs (AMD EPYC).", "r²SCAN DFPT permittivity and Born charges with their ground state (26 atoms, 36 k-points, further k-points of its own for the field's response): 39 s on 16 vCPUs (AMD EPYC).", "r²SCAN DFPT Raman tensors and χ⁽²⁾ with their ground state (26 atoms, 18 k-points, 48-point k-mesh for the density and further k-points of its own for the field's response): 3.0 min on 16 vCPUs (AMD EPYC).", "Together these used 2.1 vCPU-hours."]}}